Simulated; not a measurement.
{"formula": "PdSnSe", "space_group": "P2_13", "property": "plasma frequency and Fermi velocity", "method": {"name": "r²SCAN", "program": "The DFT code and BoltzTraP2 26.3.1", "known_error": "In our tests on 28 metals, its plasma frequencies missed the measured ones by 13% in the median and were mostly too high, most of all in the magnets Fe and FeSn, at 1.7 and 2.6 times the measured."}, "notes": ["BoltzTraP2 interpolated the bands from 352 irreducible k-points. The sums over the Fermi surface are at 300 K, without spin–orbit coupling. The plasma frequency is Drude's, unscreened. All electrons are taken to have one mean free path λ, which isn't calculated. Correlations that make electrons heavier are left out."], "caution": "Some of these results are doubtful; see the notes after them.", "structure": {"cell": {"a": 6.331}, "sites": [["Pd", "4a", 0.0043, 0.0043, 0.0043], ["Sn", "4a", 0.3807, 0.3807, 0.3807], ["Se", "4a", 0.6249, 0.6249, 0.6249]], "relaxed_in": "r²SCAN", "starting_structure": "a calculated one, made by putting other elements into a structure from the Materials Project or the Crystallography Open Database and relaxing it with the learned potential PET-OMat"}, "values": {"plasma_frequency_eV": 0.85, "rms_fermi_velocity_1e5_m_per_s": 2.18, "resistivity_times_mean_free_path_1e-16_ohm_m2": 158}, "ground_state": {"method": "r²SCAN", "program": "dft", "energy_above_hull_meV_per_atom": 10, "magnetic_order": "none"}, "notes_on_the_results": {"notes": ["On their own k-mesh, these sums have 0.12 states per eV and atom at the Fermi level.", "In this method it has few carriers, whose number rests on a slight overlap of the bands, so these figures are only rough.", "The remaining notes are on the crystal's structure and ground state.", "The crystal lies 10 meV per atom above another structure of this formula, one from our own calculations in space group Pca2_1.", "The ground state's bands, in r²SCAN, touch or overlap only slightly, and that functional can close a real gap."]}, "run_times": {"this_property": ["r²SCAN single point with band energies (12 atoms, 250 k-points, bands at 35 k-points): 33 s on 4 vCPUs (Intel Xeon).", "r²SCAN single point with band energies, 6 runs (12 atoms, 250 k-points): from 21 s (bands at 60 k-points) to 80 s (bands at 320 k-points) on 16 vCPUs, summing to 3.9 min.", "BoltzTraP2, band interpolation and Boltzmann transport, 4 runs (12 atoms, 6 bands): from 2 s (35 irreducible k-points) to 4 s (60 irreducible k-points) on 4 vCPUs (Intel Xeon), summing to 12 s.", "Together these used 65 vCPU-minutes."]}}